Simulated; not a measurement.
{"formula": "Cr3Co13", "space_group": "Amm2", "property": "relaxed structure and formation energy", "method": {"name": "r²SCAN", "program": "dft", "known_error": "On magnetic metals in our tests, it missed measured formation enthalpies by 0.08 eV per atom and volumes by 2% on average. Its competing phases and elements may have used any of our builds. Put on one zero, their energies agreed within 0.13 meV per atom in nine of ten, but about one magnetic run in fifty ended in another state."}, "notes": ["A learned potential took the relaxation's first steps, and DFT finished it. No distortion of lower symmetry was looked for, except any that an order of spins or orbitals brings, so the crystal may be unstable against one.", "The hull is built from a list of measured and predicted phases of these elements, in the same method. Most of those were relaxed by a learned potential and then loosely by DFT, which in a few left the potential's cell as it was.", "In our tests the cohesive energies of 22 transition metals missed by 0.4 eV per atom on average, and a compound carries its elements' errors in proportion.", "The states at the Fermi level are averaged over about 0.1 eV.", "A label such as Cr1 counts that element's sites, in the structure's order.", "Our list of phases has no other structure of this formula, so none was compared.", "r²SCAN puts the magnetic metals Cr, Fe and Co too low in energy beside many of their compounds, so one that has been made can seem unstable, most of all where that element is among its competing phases. In our tests, the formation energies of CoSb, Co₂P, Zr₂Co, HfCo₂, FeGe, FeSi and Cr₃Si lay about 0.1 to 0.2 eV per atom above measured ones, but those of Pt's alloys with Cr or Fe (CrPt₃, FePt, FePt₃ and Fe₃Pt) lay about as far below.", "r²SCAN can give a metal moments that are too large, or that the real one lacks, and can choose the wrong order."], "structure": {"cell": {"a": 7, "b": 7.216, "c": 7.13}, "sites": [["Cr", "2a", 0, 0, 0], ["Cr", "4c", 0.2484, 0, 0.2427], ["Co", "2a", 0, 0, 0.4983], ["Co", "2b", 0.5, 0, -0.0087], ["Co", "2b", 0.5, 0, 0.4972], ["Co", "4c", 0.2571, 0, 0.7412], ["Co", "4d", 0, 0.258, 0.2469], ["Co", "4e", 0.5, 0.2478, 0.7431], ["Co", "8f", 0.2561, 0.2553, -0.0072]], "relaxed_in": "r²SCAN", "before_relaxation": {"source": "a calculated one from the Alexandria database", "space_group": "Amm2", "cell": {"a": 7.095, "b": 6.953, "c": 7.047}, "sites": [["Cr", "2a", 0, 0, 0], ["Cr", "4c", 0.256, 0, 0.2768], ["Co", "2a", 0, 0, 0.5201], ["Co", "2b", 0.5, 0, 0.0211], ["Co", "2b", 0.5, 0, 0.5181], ["Co", "4c", 0.2483, 0, 0.7685], ["Co", "4d", 0, 0.2426, 0.2654], ["Co", "4e", 0.5, 0.2465, 0.7702], ["Co", "8f", 0.2501, 0.2475, 0.0205]]}}, "values": {"formation_energy_eV_per_atom": 0.132, "energy_above_hull_meV_per_atom": 132, "cohesive_energy_eV_per_atom": 4.36, "band_gap_eV": 0.0, "states_at_fermi_level_per_eV_per_atom": 0.67, "unenhanced_sommerfeld_coefficient_mJ_per_K2_per_mol_of_atoms": 1.57, "density_g_per_cm3": 8.5, "volume_Å3_per_atom": 11.25, "magnetic_order": "ferrimagnetic", "kind_of_order_is_decided_in_this_method": true, "net_moment_μB_per_formula_unit": 19.43, "dimensions_of_bonding": 3, "is_polar": true, "nearest_neighbours_Å": {"Co–Co": 2.43, "Cr–Cr": 2.45}, "neighbours": {"Cr1": "2 Cr at 2.45 Å and 10 Co at 2.51 to 2.58 Å [cuboctahedron]", "Cr2": "1 Cr at 2.45 Å and 11 Co at 2.51 to 2.56 Å [cuboctahedron]", "Co1 and Co2": "10 Co at 2.46 to 2.58 Å and 2 Cr at 2.51 to 2.52 Å [cuboctahedron]", "Co3 and Co6": "10 Co at 2.43 to 2.57 Å and 2 Cr at 2.53 Å [cuboctahedron]", "Co4": "11 Co at 2.43 to 2.57 Å and 1 Cr at 2.58 Å [cuboctahedron]", "Co5": "8 Co at 2.49 to 2.58 Å and 4 Cr (1 at 2.51, 2 at 2.55 and 1 at 2.56 Å) [cuboctahedron]", "Co7": "9 Co at 2.46 to 2.57 Å and 3 Cr (1 at 2.51, 1 at 2.56 and 1 at 2.57 Å) [cuboctahedron]"}, "lowest_mixture_of_other_formulas": [{"formula": "Co", "share_of_atoms": 0.812}, {"formula": "Cr", "share_of_atoms": 0.188}], "energy_above_that_mixture_meV_per_atom": 132}, "notes_on_the_results": {"notes": ["The formation energy is relative to antiferromagnetic bcc Cr and ferromagnetic fcc Co (lower in r²SCAN than its usual form)."]}, "run_times": {"relaxation_and_ground_state": ["The learned potential PET-OMat, first guess at the structure, which DFT may not use (16 atoms): 10 s on 4 vCPUs (AMD EPYC).", "r²SCAN single point (16 atoms, 72 k-points, spin-polarised): 3.0 min on 16 vCPUs (AMD EPYC).", "r²SCAN relaxation (16 atoms, 216 k-points, spin-polarised, 6 steps): 3.7 min on 4 vCPUs (AMD EPYC).", "r²SCAN single point, 39 runs: from 33 s (16 atoms, 256 k-points, light settings) to 13 min (16 atoms, 256 k-points, spin-polarised, light settings) on 4 vCPUs, summing to 2.0 h.", "r²SCAN single point, 30 runs (spin-polarised, light settings): from 16 s to 2.2 min (both of those: 16 atoms, 256 k-points) on 16 vCPUs, summing to 26 min.", "r²SCAN single point (16 atoms, 500 k-points, spin-polarised): 2.4 min on 4 vCPUs (Intel Xeon 6975P-C).", "r²SCAN relaxation (16 atoms, 216 k-points, spin-polarised, 10 steps): 9 s on one H100 GPU.", "r²SCAN relaxation (16 atoms, 216 k-points, spin-polarised, 8 steps): 60 s on 16 vCPUs (AMD EPYC).", "r²SCAN single point with band energies (16 atoms, 500 k-points, bands at 222 k-points, spin-polarised): 1.9 min on 16 vCPUs (Intel Xeon).", "Together these used 17 vCPU-hours and 9 s of an H100."]}}